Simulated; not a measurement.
{"formula": "YCo2GaC", "space_group": "Cmcm", "property": "magnetic ground state among collinear orders", "method": {"name": "r²SCAN", "program": "dft", "known_error": "On metals of V to Ni other than oxides and halides in our tests, it told rightly whether a magnet has a net moment or is an antiferromagnet in 82 of 96, made strong magnets' net moments 14% too large on average, and gave moments to 13 of 22 that have no magnetic order. Its competing phases and elements may have used any of our builds. Put on one zero, their energies agreed within 0.13 meV per atom in nine of ten, but about one magnetic run in fifty ended in another state."}, "notes": ["The moments are spins alone, and a site's is that within a sphere whose radius is about 0.4 of its atom's shortest bond.", "r²SCAN puts the magnetic metals Cr, Fe and Co too low in energy beside many of their compounds, so one that has been made can seem unstable, most of all where that element is among its competing phases.", "Plain r²SCAN's moments in the antiferromagnetic metals that we tested were about right where the measured ones are large, but 1 to 2 μB too high where those are about 2 μB or less. Plain r²SCAN also gives moments, small or large, to many metals that have no magnetic order."], "caution": "Some of these results are doubtful; see the notes after them.", "structure": {"cell": {"a": 3.804, "b": 10.524, "c": 6.824}, "sites": [["Y", "4c", 0, 0.4485, 0.25], ["Co", "8f", 0, 0.1602, 0.0617], ["Ga", "4c", 0, 0.7294, 0.25], ["C", "4a", 0, 0, 0]], "relaxed_in": "r²SCAN", "starting_structure": "a calculated one from the Alexandria database"}, "values": {"magnetic_order": "antiferromagnetic", "kind_of_order_is_decided_in_this_method": true, "net_moment_μB_per_formula_unit": 0.0, "site_moments_μB": {"Co": [0.61, -0.61], "Ga": [0.03, -0.03]}, "list_of_orders": [{"order": "the ground state's order (spins opposed in none of the Co–Co pairs at 2.80 Å and all at 3.45 Å)", "energy_meV_per_magnetic_atom": -3.6}, {"order": "spins opposed in all of the Co–Co pairs at 2.80 Å and all at 3.45 Å (0.3 μB on Co)", "energy_meV_per_magnetic_atom": -0.9}, {"order": "spins opposed in half of the Co–Co pairs at 2.80 Å and all at 3.45 Å (0.4 μB on Co)", "energy_meV_per_magnetic_atom": -0.4}, {"order": "no moments", "energy_meV_per_magnetic_atom": 0}]}, "ground_state": {"method": "r²SCAN", "program": "dft", "energy_above_hull_meV_per_atom": 39}, "notes_on_the_results": {"notes": ["By their coarse meshes of k-points, the list's energies can be several meV off.", "Spins are parallel out to 2.81 Å, and opposed in all of the Co–Co pairs at 3.48 Å and in none at 3.80 Å. The spins form (010) layers 1.9 to 3.4 Å apart, two up and two down. DFT often gives a metal weak moments that the real one lacks, so this one's may not be real.", "This is the lowest state found from 15 collinear starts. The list's distances and energies, per Co, are from rougher runs with fewer k-points, on the structure relaxed from parallel spins. With the two compared states relaxed and with the full k-points, this state lies 6.4 meV per Co below the state without moments."]}}